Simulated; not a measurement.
{"formula": "BaMg2Ag2In2", "space_group": "R-3m", "property": "relaxed structure and formation energy", "method": {"name": "r²SCAN", "program": "dft", "known_error": "On alloys and other crystals with few anions or none in our tests, it missed measured formation enthalpies by 0.05 eV per atom and volumes by 1.5% on average. Its competing phases and elements may have used any of our builds. Put on one zero, their energies agreed within 0.13 meV per atom in nine of ten, but about one magnetic run in fifty ended in another state."}, "notes": ["A learned potential took the relaxation's first steps, and DFT finished it. No distortion of lower symmetry was looked for, except any that an order of spins or orbitals brings, so the crystal may be unstable against one.", "The hull is built from a list of measured and predicted phases of these elements, in the same method. Most of those were relaxed by a learned potential and then loosely by DFT, which in a few left the potential's cell as it was.", "In our tests the cohesive energies of 22 transition metals missed by 0.4 eV per atom on average, and a compound carries its elements' errors in proportion.", "The states at the Fermi level are averaged over about 0.1 eV.", "The formation energy is relative to bcc Ba, hcp Mg, fcc Ag and tetragonal In.", "Our list of phases has no other structure of this formula, so none was compared."], "structure": {"cell": {"a": 4.722, "c": 28.4}, "sites": [["Ba", "3a", 0, 0, 0], ["Mg", "6c", 0, 0, 0.1407], ["Ag", "6c", 0, 0, 0.448], ["In", "6c", 0, 0, 0.2496]], "relaxed_in": "r²SCAN", "before_relaxation": {"source": "a calculated one from the Alexandria database", "space_group": "R-3m", "cell": {"a": 4.772, "c": 28.187}, "sites": [["Ba", "3a", 0, 0, 0], ["Mg", "6c", 0, 0, 0.1404], ["Ag", "6c", 0, 0, 0.4474], ["In", "6c", 0, 0, 0.2508]]}}, "values": {"formation_energy_eV_per_atom": -0.308, "energy_above_hull_meV_per_atom": 94, "cohesive_energy_eV_per_atom": 2.59, "band_gap_eV": 0.0, "states_at_fermi_level_per_eV_per_atom": 0.35, "unenhanced_sommerfeld_coefficient_mJ_per_K2_per_mol_of_atoms": 0.83, "density_g_per_cm3": 5.73, "volume_Å3_per_atom": 26.12, "magnetic_order": "none", "dimensions_of_bonding": 3, "is_polar": false, "nearest_neighbours_Å": {"Mg–Ag": 2.83, "Ag–In": 2.86, "Ba–In": 3.62}, "neighbours": {"Ba": "6 In at 3.62 Å and 2 Mg at 4.00 Å", "Mg": "3 Ag at 2.83 Å, 4 In (1 at 3.09 and 3 at 3.17 Å), 3 Mg at 3.10 Å and 1 Ba at 4.00 Å [3 more Ag at 3.51 Å]", "Ag": "3 Mg at 2.83 Å, 3 In at 2.86 Å and 1 Ag at 2.95 Å", "In": "3 Ag at 2.86 Å, 4 Mg (1 at 3.09 and 3 at 3.17 Å) and 3 Ba at 3.62 Å"}, "lowest_mixture_of_other_formulas": [{"formula": "MgAg", "space_group": "Pm-3m", "share_of_atoms": 0.571, "formation_energy_eV_per_atom": -0.211, "structure_is_from": "the Materials Project"}, {"formula": "BaIn2", "space_group": "Imma", "share_of_atoms": 0.429, "formation_energy_eV_per_atom": -0.655, "structure_is_from": "the Materials Project"}], "energy_above_that_mixture_meV_per_atom": 94}, "notes_on_the_results": {"notes": ["No lower state came from starting with parallel or opposed spins."]}, "run_times": {"relaxation_and_ground_state": ["The learned potential PET-MAD, first guess at the structure, which DFT may not use (7 atoms): 11 s on 4 vCPUs (Intel Xeon).", "r²SCAN single point, 7 runs (7 atoms): from 11 s (50 k-points, spin-polarised) to 41 s (242 k-points, spin-polarised, light settings) on 4 vCPUs (Intel Xeon), summing to 2.5 min.", "r²SCAN single point, 4 runs (14 atoms, spin-polarised, light settings): from 6 s (121 k-points) to 32 s (128 k-points) on 16 vCPUs, summing to 58 s.", "r²SCAN relaxation (7 atoms, 256 k-points, 5 steps): 22 s on 4 vCPUs (Intel Xeon).", "r²SCAN relaxation (7 atoms, 578 k-points, 4 steps): 11 s on 16 vCPUs (Intel Xeon).", "r²SCAN single point with band energies (7 atoms, 338 k-points, bands at 154 k-points): 13 s on 16 vCPUs (Intel Xeon).", "Together these used 34 vCPU-minutes."]}}